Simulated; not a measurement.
{"formula": "C10H13NO5Rh", "space_group": "P-1", "property": "orbital make-up of the electronic states", "method": {"name": "r²SCAN+rVV10, with Löwdin's projections of the states", "program": "our DFT code", "known_error": "In our tests on 61 crystals, our DFT code and VASP agreed within 0.05 eV on a centre and 1 point on a share nine times in ten, but another choice of orbitals often changes a share by 10 to 60% of itself, and typically moves a centre by 0.1 eV, or by 0.3 for an early metal's d and 0.7 for a metal's p."}, "notes": ["Our DFT code projects the states on free atoms' orbitals, made orthogonal by Löwdin's method, and our own script averages over energy, so counts and shares are approximate.", "A shell's centre is the mean energy of the middle 80% of its filled states, over all its element's atoms, and its marks are the means around their 10% and 90% points. Its count includes its share of the bonds, so a formally empty shell has one too.", "What a shell has below the lowest energy that is counted, as in the 2s bands of N, O and F, is left out, so its count can be short.", "Energies are from the valence-band top, and states are counted down to −12 eV. A shell may have gaps between its marks, so its centre is a mean and needn't be a level. Weight in a distant band can pull a mark far out, and the centre too.", "The shares of the highest filled and the lowest empty state are means over any states that are degenerate with them. Those within 0.3 eV can differ, since a flatter band nearby can outweigh that state.", "The rest of the states lies in shells that aren't named, such as most elements' outer s, or in no orbital, as between the atoms. Most metals' empty p shells aren't projected on, so their neighbours' counts and shares take in part of that weight.", "The remaining notes are on the crystal's structure and ground state.", "In a crystal of molecules, the gap in r²SCAN+rVV10 was typically 35 to 45% narrower than by G₀W₀ in our tests."], "structure": {"cell": {"a": 6.991, "b": 8.041, "c": 10.454, "alpha": 91.21, "beta": 96.49, "gamma": 115.01}, "sites": [["N", "2i", 0.1316, 0.3906, 0.23], ["H", "2i", 0.0413, 1.0118, 0.3741], ["H", "2i", 0.018, 0.8706, 0.0493], ["H", "2i", 0.0322, 0.4844, 0.6882], ["H", "2i", 0.0916, 0.8359, 0.3043], ["H", "2i", 0.0977, 0.0957, 0.7796], ["H", "2i", 0.2459, 0.9405, 0.54], ["H", "2i", 0.2722, 0.2535, 0.1344], ["H", "2i", 0.3307, 0.5864, 0.8716], ["H", "2i", 0.3043, 0.7537, 0.1763], ["H", "2i", 0.2793, 0.8903, 0.7031], ["H", "2i", 0.427, 0.9605, 0.102], ["H", "2i", 0.4258, 0.2849, 0.8485], ["H", "2i", 0.5016, 0.0445, 0.6363], ["Rh", "2i", 0.3736, 0.4648, 0.4039], ["C", "2i", 0.0266, 0.7828, 0.9723], ["C", "2i", 0.0342, 0.5665, 0.7726], ["C", "2i", 0.0327, 0.1181, 0.6855], ["C", "2i", 0.1355, 0.2851, 0.1301], ["C", "2i", 0.2004, 0.625, 0.8737], ["C", "2i", 0.1988, 0.7376, 0.9761], ["C", "2i", 0.2033, 0.2597, 0.6206], ["C", "2i", 0.3533, 0.9201, 0.6148], ["C", "2i", 0.3726, 0.8104, 0.0888], ["C", "2i", 0.4008, 0.7635, 0.5738], ["O", "2i", 0.1538, 0.2823, 0.5045], ["O", "2i", 0.3021, 0.6709, 0.468], ["O", "2i", 0.3868, 0.3487, 0.6861], ["O", "2i", 0.4602, 0.2634, 0.3517], ["O", "2i", 0.4558, 0.233, 0.9276]], "relaxed_in": "r²SCAN+rVV10", "starting_structure": "a measured one from the Crystallography Open Database"}, "values": {"filled_shells": {"N 2p": {"electrons_per_atom": 3.2, "centre_eV": -5.08, "lower_mark_eV": -8.5, "upper_mark_eV": -1.9}, "H 1s": {"electrons_per_atom": 0.6, "centre_eV": -6.51, "lower_mark_eV": -9.6, "upper_mark_eV": -4.0}, "Rh 4d": {"electrons_per_atom": 7.6, "centre_eV": -1.66, "lower_mark_eV": -5.9, "upper_mark_eV": 0.0}, "C 2p": {"electrons_per_atom": 2.6, "centre_eV": -6.21, "lower_mark_eV": -9.1, "upper_mark_eV": -2.8}, "O 2p": {"electrons_per_atom": 4.7, "centre_eV": -5.31, "lower_mark_eV": -9.2, "upper_mark_eV": -2.6}}, "shares_within_0.3_eV_of_the_valence_band_top_percent": {"Rh 4d": 84, "O 2p": 13, "C 2p": 2, "the rest": 1}, "shares_within_0.3_eV_of_the_conduction_band_bottom_percent": {"C 2p": 42, "Rh 4d": 25, "N 2p": 14, "O 2p": 8, "H 1s": 4, "the rest": 7}, "shares_of_the_highest_filled_state_percent": {"Rh 4d": 88, "O 2p": 9, "C 2p": 2, "the rest": 1}, "shares_of_the_lowest_empty_state_percent": {"C 2p": 61, "N 2p": 18, "Rh 4d": 8, "H 1s": 5, "O 2p": 3, "the rest": 6}}, "ground_state": {"method": "r²SCAN+rVV10", "program": "our DFT code", "energy_above_hull_meV_per_atom": 171, "magnetic_order": "none"}, "notes_on_the_results": {"notes": ["The remaining notes are on the crystal's structure and ground state.", "Its volume ends 8% smaller than in the measured structure from which it began. The calculation leaves out thermal and zero-point expansion."]}, "run_times": {"this_property": ["Our DFT code, r²SCAN+rVV10 single point with density of states (60 atoms, 48 k-points, 432-point k-mesh for the density of states): 3.8 min on 16 vCPUs (Intel Xeon)."]}}